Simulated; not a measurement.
{"formula": "Sr2PdPt4Ga3", "space_group": "P-4m2", "property": "plasma frequency and Fermi velocity", "method": {"name": "r²SCAN", "program": "The DFT code and BoltzTraP2 26.3.1", "known_error": "In our tests on 28 metals, its plasma frequencies missed the measured ones by 13% in the median and were mostly too high, most of all in the magnets Fe and FeSn, at 1.7 and 2.6 times the measured."}, "notes": ["BoltzTraP2 interpolated the bands from 115 irreducible k-points. The sums over the Fermi surface are at 300 K, without spin–orbit coupling. The plasma frequency is Drude's, unscreened. All electrons are taken to have one mean free path λ, which isn't calculated. Correlations that make electrons heavier are left out."], "structure": {"cell": {"a": 4.207, "c": 11.017}, "sites": [["Sr", "2g", 0, 0.5, 0.2441], ["Pd", "1a", 0, 0, 0], ["Pt", "1c", 0.5, 0.5, 0.5], ["Pt", "1d", 0, 0, 0.5], ["Pt", "2g", 0, 0.5, 0.8516], ["Ga", "1b", 0.5, 0.5, 0], ["Ga", "2g", 0, 0.5, 0.6285]], "relaxed_in": "r²SCAN", "starting_structure": "a calculated one from the Alexandria database"}, "values": {"plasma_frequency_eV": 3.25, "rms_fermi_velocity_1e5_m_per_s": 4.39, "resistivity_times_mean_free_path_1e-16_ohm_m2": 21.3, "lowest_plasma_frequency_eV": 3.11, "highest_plasma_frequency_eV": 3.31, "resistivity_times_mean_free_path_along_best_axis_1e-16_ohm_m2": 20.4, "resistivity_times_mean_free_path_along_worst_axis_1e-16_ohm_m2": 23.3}, "ground_state": {"method": "r²SCAN", "program": "dft", "energy_above_hull_meV_per_atom": 70, "magnetic_order": "none"}, "notes_on_the_results": {"notes": ["The plasma frequency is 3.31 eV in the ab plane and 3.11 along c, with a root mean square of 3.25. On their own k-mesh, these sums have 0.41 states per eV and atom at the Fermi level.", "The resistivity times λ is 20.4 × 10⁻¹⁶ Ω m² in the ab plane and 23.3 along c, with a harmonic mean of 21.3."]}, "run_times": {"this_property": ["r²SCAN single point with band energies (10 atoms, 256 k-points, bands at 50 k-points): 35 s on 4 vCPUs (AMD EPYC).", "r²SCAN single point with band energies, 2 runs (10 atoms, 256 k-points): 11 s (bands at 115 k-points) and 37 s (bands at 320 k-points) on 16 vCPUs (AMD EPYC).", "BoltzTraP2, band interpolation and Boltzmann transport, 2 runs (10 atoms, 9 bands): 4 s (50 irreducible k-points) and 4 s (115 irreducible k-points) on 4 vCPUs (AMD EPYC).", "Together these used 16 vCPU-minutes."]}}